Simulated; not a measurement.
{"formula": "BaIrSnGe2", "space_group": "I4mm", "property": "plasma frequency and Fermi velocity", "method": {"name": "r²SCAN", "program": "The DFT code and BoltzTraP2 26.3.1", "known_error": "In our tests on 28 metals, its plasma frequencies missed the measured ones by 13% in the median and were mostly too high, most of all in the magnets Fe and FeSn, at 1.7 and 2.6 times the measured."}, "notes": ["BoltzTraP2 interpolated the bands from 399 irreducible k-points. The sums over the Fermi surface are at 300 K, without spin–orbit coupling. The plasma frequency is Drude's, unscreened. All electrons are taken to have one mean free path λ, which isn't calculated. Correlations that make electrons heavier are left out."], "structure": {"cell": {"a": 4.677, "c": 10.524}, "sites": [["Ba", "2a", 0, 0, 0], ["Ir", "2a", 0, 0, 0.3439], ["Sn", "2a", 0, 0, 0.5943], ["Ge", "4b", 0, 0.5, 0.2561]], "relaxed_in": "r²SCAN", "starting_structure": "a calculated one from the Open Quantum Materials Database"}, "values": {"plasma_frequency_eV": 3.95, "rms_fermi_velocity_1e5_m_per_s": 6.49, "resistivity_times_mean_free_path_1e-16_ohm_m2": 21.7, "lowest_plasma_frequency_eV": 3.74, "highest_plasma_frequency_eV": 4.33, "resistivity_times_mean_free_path_along_best_axis_1e-16_ohm_m2": 17.3, "resistivity_times_mean_free_path_along_worst_axis_1e-16_ohm_m2": 24.8}, "ground_state": {"method": "r²SCAN", "program": "dft", "energy_above_hull_meV_per_atom": 25, "magnetic_order": "none"}, "notes_on_the_results": {"notes": ["The plasma frequency is 3.74 eV in the ab plane and 4.33 along c, with a root mean square of 3.95. On their own k-mesh, these sums have 0.33 states per eV and atom at the Fermi level.", "The resistivity times λ is 24.8 × 10⁻¹⁶ Ω m² in the ab plane and 17.3 along c, with a harmonic mean of 21.7."]}, "run_times": {"this_property": ["r²SCAN single point with band energies, 4 runs (5 atoms, 400 k-points): from 15 s (bands at 66 k-points) to 41 s (bands at 320 k-points) on 4 vCPUs (AMD EPYC), summing to 1.9 min.", "r²SCAN single point with band energies (5 atoms, 400 k-points, bands at 399 k-points): 12 s on 16 vCPUs (AMD EPYC).", "BoltzTraP2, band interpolation and Boltzmann transport, 3 runs (5 atoms, 4 bands): from 7 s (66 irreducible k-points) to 7 s (399 irreducible k-points) on 4 vCPUs (AMD EPYC), summing to 21 s.", "Together these used 12 vCPU-minutes."]}}